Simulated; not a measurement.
{"defect": "Ge in place of Si", "place": "2.2 Å into the amorphous SiO₂ from interface 1, strained Si₀.₅Ge₀.₅(001) under SiO₂", "stack": "SiO₂ on strained Si₀.₅Ge₀.₅(001)", "series": ["Ge on the Si site of amorphous SiO₂ in a stack of SiO₂ on strained Si₀.₅Ge₀.₅(001), by its depth at interface 1, strained Si₀.₅Ge₀.₅(001) under SiO₂"], "model": "The clean cell has 208 atoms and is 10.9 × 10.9 Å in the plane. It repeats 18 Å of Si₀.₅Ge₀.₅ and 12 Å of amorphous SiO₂, with no vacuum. In the plane the Si₀.₅Ge₀.₅ has r²SCAN's lattice constant of Si (a = 5.444 Å). The alloy is ordered, but its atoms that bond to the film's anions are all Si, and so are those that bear H. Its band edges are those of a 16-atom cell, which in r²SCAN lay within 0.06 eV (about 10% of the gap) of the mean of six random 64-atom ones. The film is one small, fully bonded network of about 2.2 g/cm³, which stands in for the glass. The channel's atoms with one, two and three bonds to O number 2, 5 and 2 at interface 1, and 2, 5 and 0 at interface 2. The cell has the bonds of a model of SiO₂ on Si(001). That is one of 48 networks that were annealed by switching bonds under a model of springs, with six H atoms on chosen sorts of site. The learned potential PET-MAD relaxed the lowest, and r²SCAN chose among eight for a low energy, a clean gap, a small field in the channel and a usual density. The cell was aged until 47 anneals and pushes with PET-MAD proposed nothing that r²SCAN put 0.01 eV lower. r²SCAN then relaxed its atoms and its period. A real interface has many local structures, and this is only one. The disorder of so small a cell leaves a built-in field of about 0.5 V/nm in the film, in HSE06, which shifts its levels with depth.", "method": "Plane-wave PAW DFT in our DFT code, with waves that fade out about a cutoff of 510 eV and end at 561, the one k-point (¼, ¼, ¼) and 0.01 eV of Gaussian smearing. The meta-GGA r²SCAN and the screened hybrid HSE06 each relaxed all the atoms, at a fixed lattice. The learned potential PET-MAD, which knows no charge, relaxed 48 starts near this site and proposed 14 forms. Rough neutral single points, and then the relaxed states' orbitals, suggested which charges could be stable with the Fermi level between about -1.6 and 2.5 eV on HSE06's scale below. No charge past ±4 was tried, nor past ±2 in a cell that differs from the clean one only by an O atom or an added H. r²SCAN relaxed the likeliest forms, and some that were built by rule, with the charge 0, −1 or −2. In each charge that it held, it also relaxed any new form among the lowest two that another learned potential found from those forms and 32 or more distortions. That search had two rounds, whose starts and forms are counted together, repeats included. The second had more and other distortions, and handed up to twice as many forms to r²SCAN. HSE06 relaxed the lowest of them and further starts, with the charge 0. Each charge's lowest state was then solved again, in every functional, with a free spin and a search for lower electronic states. A charge counts only if it stays at the defect. Its periodic images are removed by this study's own solution of Komsa and Pasquarello's model, with a Gaussian charge and a fitted dipole between layers of calculated permittivity, lined up at the far atoms. As a check, HSE06 relaxed each state again in a cell of twice the area, without that search. A layer's band edges are calculated apart, in the same functional on a k-mesh, and lined up by the potential at its inner atoms. They are the bulk material's, and lack a thin layer's confinement, though a monolayer's are those of the lone sheet. A crystal's have r²SCAN's shift from spin–orbit coupling, which nothing else has, and a glass's lie in the tails of its bands. No energy has vibrations or temperature.", "known_errors": "Against 10 measured levels of dangling bonds at Si and SiC under SiO₂, HSE06 was 0.58 eV off on average (28% of the gap). That failed our check, as it did no better between like cases than predicting no change. On Si its +1/0 levels were on average 0.31 eV too low (28%), and its 0/−1 levels 0.13 eV too high (12%). On SiC those of a C adatom over a second-layer C, which may not be the measured centre, were 2.01 eV too high (62%). Against 46 measured levels of main-group defects in bulk crystals, placed in the middle of such stacks' channels, HSE06 gave a value for 43, and was 0.13 eV off on average (7% of the gap). That missed our marks, but beat predicting no change between like cases. Against 24 measured levels of transition metals placed likewise, HSE06 was 0.18 eV off on average (13% of the gap). That passed our check. Against 9 measured levels in insulators, which are less surely assigned, HSE06 gave a value for 7, and was 0.54 eV off on average (8% of the insulator's calculated gap), mostly too low. That missed our marks, but beat predicting no change between like cases. Against 36 measured valence offsets at insulators, HSE06 was 0.73 eV off on average (36% of their size), mostly too low. That missed our marks, but beat predicting no change between like cases. HSE06's isotropic hyperfine couplings were a median of 22% from 9 measured ones. That missed our marks, but beat predicting no change between like cases. This stack's HSE06 barrier for electrons from Si₀.₅Ge₀.₅ into amorphous SiO₂, as a mean over its interfaces, is 0.70 eV (23%) under one laboratory's measurement. A 4×4 k-mesh moved r²SCAN's formation energies of seven defects by up to 0.03 eV (about 1%) in a stack on Si that is 12 Å wide, and a Si vacancy's by 0.18 eV (about 5%) in one of 11 Å. The search for forms had one round unless the method says two, and it can miss a lower one, above all in a glass. After one round, a harder search put some charge over 0.1 eV lower in r²SCAN in 18 of 70 random defects, by 0.55 eV on average (19% of those formation energies) and up to 1.3. After two, a third round did so in 8 of 50 others, by 0.47 eV on average (23% of those formation energies) and up to 1.0. A state with fewer than two unpaired electrons had our DFT code's light search for lower electronic states, and its standard one lowered none of 180 such states. In 139 defects, VASP's r²SCAN levels on the same structures differed by 0.02 eV on average (0.8% of the first layer's HSE06 gap).", "notes": ["Other charges were tried only in r²SCAN, which gave none that HSE06 took up. This cell can't show a shallow level.", "The defect may have further levels in its own layer's wider gap, since a charge whose orbital lies in the bands of Si₀.₅Ge₀.₅ can't be kept on it here."], "conventions": "Edges, levels and orbitals count from each functional's own valence edge of Si₀.₅Ge₀.₅, where that layer comes nearest to the defect. A formation energy has the Fermi level there, and exchanges atoms with Ge and Si. A solid element has its r²SCAN structure, a dense k-mesh, and no spin unless it's Cr, Mn, Fe, Co or Ni. Atoms keep their numbers in the clean stack. The near atoms' places count from the defect's centre, with z across the layers. Each is at its periodic image nearest that, so a bond may cross the cell's edge. An IAO charge is an atom's charge in our DFT code's intrinsic atomic orbitals.", "the_site_in_the_clean_stack_in_HSE06": {"atoms": [{"atom": "Si138", "bonds_angstrom": ["O 1.602", "O 1.610", "O 1.625", "O 1.630"], "bond_angles_degrees": [106.0, 106.6, 106.6, 109.9, 113.1, 114.7], "iao_charge": 1.84}]}, "band_edges_eV": {"HSE06": {"Si₀.₅Ge₀.₅": {"valence": 0.0, "conduction": 0.74}, "amorphous SiO₂": {"valence": -4.12, "conduction": 3.35}}, "HISS": {"Si₀.₅Ge₀.₅": {"valence": 0.0, "conduction": 0.98}, "amorphous SiO₂": {"valence": -4.66, "conduction": 3.88}}, "TASK": {"Si₀.₅Ge₀.₅": {"valence": 0.0, "conduction": 0.72}, "amorphous SiO₂": {"valence": -3.93, "conduction": 4.57}}, "r²SCAN": {"Si₀.₅Ge₀.₅": {"valence": 0.0, "conduction": 0.42}, "amorphous SiO₂": {"valence": -3.5, "conduction": 2.86}}, "G₀W₀ from HSE06, in the bulk crystal, on HSE06's scale, with no like correction to the defect's levels": {"known_error": "G₀W₀'s edges aren't shown to be better than the hybrids'. It has no vertex terms or vibrations, its gap of Si is 1.41 eV, or 26% over the 1.12 measured at room temperature, and a start from r²SCAN made seven crystals' gaps 6 to 15% narrower.", "Si₀.₅Ge₀.₅": {"valence": -0.55, "conduction": 0.43}}}, "lowest held charges as the Fermi level rises through the gap of Si₀.₅Ge₀.₅": {"HSE06": ["0"], "HISS": ["0"], "TASK": ["0"], "r²SCAN": ["0"]}, "charge_states": [{"charge": "0", "formation_energy_eV": {"HSE06": 3.7, "HISS": 3.89, "r²SCAN": 3.76}, "in_HSE06": {"net_spin_moment_mu_B": 0, "atoms": [{"atom": "Ge209", "bonds_angstrom": {"O177": 1.742, "O192": 1.772, "O173": 1.782, "Si97": 2.39}, "bond_angles_degrees": [99.7, 101.1, 103.0, 113.0, 119.2, 119.5], "iao_charge": 1.24}, {"atom": "Si97", "bonds_angstrom": {"O107": 1.595, "O197": 1.613, "O108": 1.622, "Ge209": 2.39}, "bond_angles_degrees": [92.1, 99.3, 111.0, 113.7, 117.8, 124.4], "iao_charge": 1.44, "iao_charge_in_the_clean_stack": 1.45}, {"atom": "Si102", "bonds_angstrom": {"H109": 1.468, "O197": 1.648, "Si94": 2.294, "Ge91": 2.329}, "bond_angles_degrees": [101.1, 103.3, 107.3, 111.0, 113.1, 120.8], "iao_charge": 0.71, "iao_charge_in_the_clean_stack": 0.01}], "new_bonds_angstrom": {"Si97–Ge209": 2.39, "Si102–O197": 1.65, "O173–Ge209": 1.78, "O177–Ge209": 1.74, "O192–Ge209": 1.77}, "broken_bonds_angstrom": {"Si97–Si102": 3.06}, "largest_move_of_a_host_atom_angstrom": {"within 5 Å": 2.14, "beyond": 1.56}, "included_correction_for_periodic_images_eV": -0.01, "near_atoms_angstrom": {"Ge209": [0.0, 0.0, 0.0], "O177": [0.49, 1.44, 0.85], "O192": [0.68, -1.48, 0.69], "O173": [-1.72, -0.1, 0.46], "Si97": [0.58, 0.64, -2.23], "O197": [-0.59, 1.74, -2.28], "Si122": [-2.39, -1.0, 1.63], "Si134": [-0.05, -2.73, 1.41], "Si124": [1.65, 2.1, 1.72], "O179": [-1.62, -2.41, 1.67], "O107": [0.51, -0.57, -3.28], "O108": [2.0, 1.28, -2.66], "O157": [3.1, 1.66, 1.14], "O149": [-2.27, -0.3, 3.08], "O114": [1.43, 1.6, 3.23], "O196": [-1.12, -3.27, -1.75], "O144": [-2.66, -1.27, -2.55], "Si102": [-1.38, 2.69, -3.37], "H109": [-2.31, 3.65, -2.75], "Si94": [-2.77, 1.33, -4.59], "Ge91": [0.1, 4.14, -4.44]}}, "change of HSE06's formation energy in a cell of twice the area, eV": 0.01, "higher_forms_without_the_electronic_search": {"HSE06": [{"eV_higher": 0.03, "net_spin_moment_mu_B": 0, "new_bonds_angstrom": {"O173–Ge209": 1.74, "O177–Ge209": 1.72, "O192–Ge209": 1.74, "O197–Ge209": 1.73}}], "r²SCAN": [{"eV_higher": 0.06, "net_spin_moment_mu_B": 0, "new_bonds_angstrom": {"O173–Ge209": 1.75, "O177–Ge209": 1.72, "O192–Ge209": 1.74, "O197–Ge209": 1.73}}, {"eV_higher": 1.61, "net_spin_moment_mu_B": 0, "new_bonds_angstrom": {"Si97–O177": 1.85, "O114–Ge209": 1.89, "O173–Ge209": 1.73, "O192–Ge209": 1.73, "O197–Ge209": 1.69}}]}}], "to_add_to_HSE06's_formation_energies_eV": {"with Si from amorphous SiO₂ that is in equilibrium with the element O": -8.58}, "charges_tried_and_not_held": {"r²SCAN": {"−1": "an electron lay in the stack's own empty states, wholly or in part", "−2": "an electron lay in the stack's own empty states, wholly or in part"}}, "agreement_of_the_functionals": {"formation_energies_of_one_sign": "1 of 1"}, "run_times": ["r²SCAN relaxation in our DFT code (208 atoms): 57 s on 16 vCPUs (AMD EPYC).", "search of the defect's forms with the learned potential PET-MAD, 2 runs (208 atoms): 265 to 391 s each on 16 vCPUs (AMD EPYC).", "r²SCAN single point with a search for lower states in our DFT code (208 atoms): 113 s on 16 vCPUs (AMD EPYC).", "r²SCAN rough single points on the proposed forms in our DFT code, 2 runs (208 atoms): 84 to 129 s each on 16 vCPUs (AMD EPYC 9755).", "r²SCAN relaxation in our DFT code, 9 runs (208 atoms): 12 to 25 s each on one H100.", "relaxations with a learned potential, and not DFT, 2 runs (208 atoms): 3 to 11 s each on one shared H100.", "r²SCAN single point with a search for lower states in our DFT code, 2 runs (208 atoms): 13 to 14 s each on one H100.", "HSE06 relaxation in our DFT code (208 atoms): 292 s on 16 vCPUs (AMD EPYC).", "HSE06 single point with a search for lower states in our DFT code (208 atoms): 31 s on one H200.", "HSE06 relaxation in our DFT code, 3 runs (208 to 416 atoms): 15 to 36 s each on one H100.", "HSE06 single point with a search for lower states in our DFT code (208 atoms): 35 s on one H100.", "HISS single point with a search for lower states in our DFT code, 2 runs (208 atoms): 64 to 65 s each on one H100.", "TASK single point with a search for lower states in our DFT code (208 atoms): 13 s on one H100.", "TASK single point with a search for lower states in our DFT code (208 atoms): 99 s on 16 vCPUs (AMD EPYC).", "HSE06 relaxation in our DFT code (416 atoms): 37 s on one H200."]}